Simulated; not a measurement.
{"formula": "TaNbVMo", "space_group": "Imm2", "property": "optical response and colour of a metal", "method": {"name": "r²SCAN", "program": "dft", "known_error": "In our tests on 21 metals, its reflectance near 633 nm missed the measured one by 4 percentage points in the median, but by 19 to 28 in copper, TiN and AuAl₂, and in an earlier test by 38 in VN."}, "notes": ["The spectrum is that of independent particles, without local fields or spin–orbit coupling. The free electrons' damping isn't calculated, but taken as 0.1 eV. The transitions between bands are smeared by 0.1 eV, and their lifetimes, which would smooth peaks and dips, are left out.", "A reflectance is a flat surface's at normal incidence, and the colour is that of its mirror reflection in daylight. They and ε are means over polarisations. The film is free-standing and has that mean ε, and the sunlight is AM1.5G. The sphere is far smaller than the wavelength, and a value for a range is a mean over photon energy.", "These are the figures of the magnetic order that is given, and can change much with that order. The plasma energy and colour can be far off if the moments are false.", "The lowest plasmon is taken as the first energy at which ε₁ rises through zero with an ε₂ under 2, or under 5 if that zero is sharp. The strongest peak of energy loss can lie far higher. Over 8 eV ε₁ often grazes zero, so the plasmon can be many eV wide, and another zero could have counted. Its energy hasn't been tested against measurement."], "caution": "The crystal's structure or ground state is in some doubt; see the notes after the results.", "values": {"unscreened_plasma_energy_of_free_electrons_eV": 5.88, "least_unscreened_plasma_energy_over_polarisations_eV": 4.71, "polarisation_of_plasmon_and_onset": "along a", "lowest_plasmon_eV": 14.59, "interband_onset_eV": null, "reflectance_percent": {"450 nm": 56, "550 nm": 57, "633 nm": 58, "650 nm": 59}, "permittivity_at_633_nm": {"ε1": -1.9, "ε2": 25}, "interband_ε2": {"0.5 eV": 86, "0.75 eV": 65, "1 eV": 49, "1.25 eV": 38, "1.5 eV": 28, "2 eV": 24, "3 eV": 21, "5 eV": 16}, "plasmonic_quality_−ε1/ε2_at_633_nm": 0.08, "colour_CIELAB": {"L*": 80, "a*": 1, "b*": 1, "C*": 1}, "sunlight_absorbed_by_an_opaque_piece_percent": 34, "daylight_through_a_10_nm_film_percent": 18, "width_of_hyperbolic_range_eV": 0.0, "absorption_of_a_small_sphere_in_water_um2_per_um3": {"400 to 700 nm": 11, "700 to 1350 nm": 3.9}, "mean_interband_ε2_from_800_to_2500_nm": 50}, "structure": {"cell": {"a": 3.18, "b": 4.504, "c": 9.092}, "sites": [["Ta", "2a", 0, 0, 0], ["Nb", "2b", 0, 0.5, 0.2374], ["V", "2b", 0, 0.5, 0.7596], ["Mo", "2a", 0, 0, 0.4935]], "relaxed_in": "r²SCAN", "starting_structure": "a calculated one from the Alexandria database"}, "ground_state": {"method": "r²SCAN", "program": "dft", "energy_above_hull_meV_per_atom": 77, "magnetic_order": "ferromagnetic", "kind_of_order_is_decided_in_this_method": false}, "notes_on_the_results": {"notes": ["The free electrons' plasma energy is 5.88 eV (6.9 along a, 5.8 along b and 4.7 along c). The plasmon is given for light polarised along a, where the crystal conducts best. That polarisation's ε₁ first rises through zero at 2.52 eV, but with an ε₂ of 23 that is too damped to count as a plasmon. The lowest zero that is sharp, or has little loss, is the plasmon at 14.59 eV.", "For light polarised along a, the ε₂ of the transitions between bands is already over 1 at 0.3 eV, the lowest energy that is looked at, so no onset is given. A clear window, in which it stays under 1 just above the plasmon, is looked for only where the plasmon lies under 5 eV.", "At 633 nm, depending on the polarisation, it reflects 58% along a, 57% along b and 60% along c, a contrast of 3 points.", "The absorption of a small sphere of it in water has no strong, clear peak between 0.5 and 5 eV, but rises to 31 μm² per μm³ by 5 eV. The sphere's plasmon needs ε₁ near −3.5 and a small ε₂.", "From 2.12 eV to 2.65 eV, ε₁ is negative for one polarisation and positive for another, and that is the widest of several such stretches. But to count as hyperbolic it has to be larger in size than ε₂ in both, and no such range is 0.05 eV wide. Within that stretch it comes nearest at 2.25 eV, where ε is −0.97 + 24i along a, 1.2 + 23i along b and −1.3 + 24i along c.", "The remaining notes are on the crystal's structure and ground state.", "The magnetic order is undecided, since the lowest states are too close to rank with confidence. DFT often gives a metal weak moments that the real one lacks, so this one's may not be real."]}, "run_times": {"this_property": ["r²SCAN single point with independent-particle optics (4 atoms, 3,456 k-points, 69 bands, k·p interpolation between the k-points, spin-polarised): 1.8 min on 16 vCPUs (AMD EPYC)."]}}